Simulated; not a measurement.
{"formula": "SrVSeO6", "space_group": "P-31c", "property": "effective masses", "method": {"name": "r²SCAN without spin–orbit coupling or phonons, as the bare bands' conductivity masses, averaged over each edge's carriers at 300 K", "program": "The DFT code and BoltzTraP2 26.3.1"}, "notes": ["A carrier's mass is the harmonic mean over directions.", "The distance to the next band is the least at one k-point, among the states within 0.1 eV of the edge.", "The masses are averaged over magnetic domains.", "The moments are held in their order, which a real crystal may have lost at 300 K. Another order, even of nearly the same energy, can halve or double a heavy mass.", "Values are capped at 50 mₑ. A heavier mass is only rough, and the interpolation's noise can make it far too light.", "The remaining notes are on the crystal's structure and ground state.", "r²SCAN can choose the wrong magnetic order, or give one to a crystal that really has none."], "caution": "Some of these results are doubtful; see the notes after them.", "values": {"electron_mass_mₑ": 7.8, "electron_masses_by_direction_mₑ": {"in the ab plane": 5.5, "along c": 44}, "electron_density_of_states_mass_mₑ": 11, "effective_density_of_conduction_states_at_300_K_per_cm3": 9.1e+20, "distance_to_the_next_conduction_band_of_its_spin_eV": 0.0, "hole_mass_mₑ": 5.2, "hole_masses_by_direction_mₑ": {"in the ab plane": 3.5, "along c": "over 50"}, "hole_density_of_states_mass_mₑ": 8.1, "effective_density_of_valence_states_at_300_K_per_cm3": 5.8e+20, "distance_to_the_next_valence_band_of_its_spin_eV": 0.0}, "structure": {"cell": {"a": 4.994, "c": 10.672}, "sites": [["Sr", "2b", 0, 0, 0], ["V", "2c", "1/3", "2/3", 0.25], ["Se", "2d", "2/3", "1/3", 0.25], ["O", "12i", 0.0154, 0.3994, 0.6518]], "relaxed_in": "r²SCAN", "starting_structure": "a calculated one from the Alexandria database"}, "ground_state": {"method": "r²SCAN", "program": "dft", "energy_above_hull_meV_per_atom": 147, "magnetic_order": "antiferromagnetic"}, "notes_on_the_results": {"notes": ["Holes: 3.51 mₑ in the ab plane and 240 along c, with a harmonic mean of 5.22. Their density-of-states mass, with all bands and valleys, is 8.09 mₑ. At the edge's own wavevector, the next band of its spin lies 0.02 eV lower. Among the states within 0.1 eV of the edge, that vertical distance falls to zero.", "The gap of these bands, 0.90 eV, is well under HSE06's, 2.95, but HSE06 can overstate the gaps of such compounds, so either may be the nearer.", "The magnetic cell is twice as large as the crystal's primitive cell. That folds the bands, so the next band can be the same one, brought from another wavevector.", "The remaining notes are on the crystal's structure and ground state.", "Without a U, the gap in r²SCAN of a compound with moments on an open d shell can be several times too narrow."], "on_the_method": {"known_error": "We have no test on magnets or on bands as narrow as its electrons' and holes', whose masses depend strongly on the functional, and whose real carriers often hop as small polarons."}}, "run_times": {"this_property": ["r²SCAN single point with band energies, 5 runs (36 atoms, 128 k-points, spin-polarised): from 64 s (bands at 38 k-points) to 2.7 min (bands at 320 k-points) on 16 vCPUs (AMD EPYC), summing to 9.6 min.", "BoltzTraP2, band interpolation and Boltzmann transport (36 atoms, 16 bands, 469 irreducible k-points): 7 s on 4 vCPUs (AMD EPYC).", "Together these used 2.6 vCPU-hours."]}}